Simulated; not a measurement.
{"title": "Ligand exchange on a hydrogen-ended face, on Ge(100)-(2×1), with one H on each dimer atom: Ti(OiPr)₄ binds at Ge–H and loses OiPr as iPrOH", "sort": "ligand exchange on a hydrogen-ended face", "process": "Steps of this sort occur in a precursor's half-cycle of atomic layer deposition. These molecules and this surface are one of many combinations that were calculated for comparison, and need not be a working process.", "equation": "Ge–H* + Ti(OiPr)₄ → Ge–Ti(OiPr)₃* + iPrOH", "notation": "A star marks what is bound to the surface. OiPr is isopropoxo.", "surface": "Ge(100)-(2×1), with one H on each dimer atom", "molecules": ["Ti(OiPr)₄, tetraisopropoxotitanium (TTIP)", "iPrOH, isopropanol"], "series": [{"series": "on several surfaces: Ti(OiPr)₄ binds at X–H and loses OiPr as iPrOH", "what_changes": "the surface", "here": "Ge(100)-(2×1), with one H on each dimer atom"}, {"series": "on Ge(100)-(2×1), with one H on each dimer atom: TiL₄ binds at Ge–H and loses L as HL", "what_changes": "the ligand L", "here": "OiPr"}], "method": {"slab": "The slab was cut from the bulk crystal, with 7 atomic layers and an H-capped back. The lowest 2 layers and their H are held. The cell has r²SCAN+rVV10's own lattice constants. For this record DFT relaxed all but the 32 held atoms of the slab's 80 (Ge₅₆H₂₄), in a periodic cell of 11.31 by 11.31 Å at 90° (1.28 nm²) that is 32.5 Å high.", "dft": "Plane-wave PAW DFT in our DFT code, with a cutoff of 540 eV (around which the plane waves fade out), a 2×2 mesh of k-points shifted from Γ by 0.5 and 0.5 of a step, Gaussian smearing of 0.01 eV and a dipole correction. Each gas is one molecule in a box, at the same cutoff. Structures were converged on r²SCAN+rVV10's own forces, to 0.03 eV/Å unless a doubt says otherwise, by our optimiser, in which a learned potential only chooses the next point. Each energy is then a single point with a search for lower electronic states, magnetic ones included. The values in HSE06-D3(BJ), rev-vdW-DF2 and RPBE are such single points on r²SCAN+rVV10's structures, and not those methods' own minima or saddles. RPBE has no dispersion term, so can put a state that dispersion binds, as it does a large adsorbed molecule, far too high.", "search": "Paths were searched with the potential PET-MAD (PET-MAD-S 1.6, learned from r²SCAN without spin), with D3(BJ) added. From 2 choices of reacting atoms it relaxed 277 poses with the bonds half made, tried to climb from 34 of them to saddles, and drove the bonds from 20 other starts, and found 36 paths, repeats included. A second learned potential made 164 further searches for saddles and relaxed 200 poses of the adsorbed gas. 3 of the lowest paths were then tried in DFT. The record gives one that runs downhill from the gas if there is one, and otherwise the lowest, preferring those without side reactions. Each saddle has a negative curvature in DFT, and was followed down on both sides. A lower path, or another reaction altogether, may exist. Any barrier between the gas and the path's start wasn't searched for in DFT.", "clusters": "A value “on a cluster” is the slab's in HSE06-D3(BJ), plus the named method's less HSE06-D3(BJ)'s on C12H38Ge4O4Ti, which is cut from each structure around the reacting atoms, with H on its 8 cut bonds. A gas is its own cluster. Those runs are our DFT code's, all-electron and scalar-relativistic, with the functionals in x2c-TZVPPall with added diffuse functions, and with no counterpoise correction. Whatever the cluster leaves out, such as most of a molecule's binding by dispersion, stays the hybrid's. As a test of the cut, the change from r²SCAN+rVV10 to HSE06-D3(BJ) in the barrier differs by 0.02 eV between cluster and slab, or 3% of that value.", "zero_point_terms": "They are harmonic, from the vibrations of 13 atoms at and around the reacting bonds, with all the others held. Each is for r²SCAN+rVV10's own states, and needn't suit a method whose value is between others. None is given for a value whose free molecule isn't wholly among those atoms.", "warnings": "The optimiser's points go through the program's interface for dynamics, which can warn of a trajectory's energy whenever the search jumps to an unrelated structure. A real change of electronic state at a given structure shows against its single point, and is then listed as a doubt."}, "known_errors": ["This sort of step hasn't been checked against measurements. Where 17 of our saddles' energies from the gas were set against experiments, mostly for small molecules on silicon and metals, r²SCAN+rVV10 was off by 0.38 eV on average (70% of their mean size), and too low in 16. On the same structures the error was 0.30 eV (55%) in rev-vdW-DF2, 0.28 eV (51%) in RPBE.", "In 97 random steps of this kind, searched with one potential, a second search with twice the tries found a path more than 0.1 eV lower, or one with no barrier, in 16, where barriers averaged 0.9 eV. Three slower ones hadn't ended, and neither search can find a mechanism that wasn't among its routes.", "On our structures, mostly of non-metals, VASP's single points repeated 133 of r²SCAN+rVV10's barriers to 0.008 eV on average (1% of their mean size), and 159 reaction energies to 0.012 eV (1%). A finer k-mesh moved such values by under 0.01 eV on average (under 1%), and by 0.17 eV at most.", "Energies are electronic ones, extrapolated to no smearing, with no zero-point, thermal or entropy terms and no spin–orbit coupling. They hold for this slab and coverage, and the slab's size wasn't varied for this case."], "doubts": ["Some of these results are doubtful; see the notes after them."], "reacting_bonds": {"site_and_mechanism": "at a GeH bonded to three Ge, with that group's own hydrogen", "bonds_to_form": ["H74–O96", "Ti81–Ge50"], "bonds_to_break": ["Ge50–H74"], "bonds_free_to_break_or_stay": ["Ti81–O96"]}, "outcome": "One saddle was found on the path. The path's largest rise is from the adsorbed complex to the products apart.", "values": [{"quantity": "barrier", "definition": "The energy of the saddle less that of the adsorbed complex. The path itself starts 0.08 eV above the latter, and no barrier between those two was calculated.", "eV": {"r²SCAN+rVV10": 0.82, "HSE06-D3(BJ)": 0.78, "rev-vdW-DF2": 0.71, "RPBE": 0.78, "ωB97M-V on a cluster": 0.93}, "agreement": "The slab's 3 methods with dispersion span 0.11 eV, or 13% of r²SCAN+rVV10's value.", "zero_point_term_to_add_eV": {"r²SCAN+rVV10": 0.04}}, {"quantity": "saddle's energy from the gas", "definition": "The energy of the saddle less that of the reactants apart. It's negative where the saddle lies below the gas's level.", "eV": {"r²SCAN+rVV10": 0.03, "HSE06-D3(BJ)": -0.22, "rev-vdW-DF2": -0.03, "RPBE": 1.28, "ωB97M-V on a cluster": -0.02}, "agreement": "The slab's 3 methods with dispersion lie on both sides of zero, and span 0.25 eV."}, {"quantity": "reverse barrier", "definition": "The energy of the saddle less that of the path's end.", "eV": {"r²SCAN+rVV10": 0.42, "HSE06-D3(BJ)": 0.4, "rev-vdW-DF2": 0.31, "RPBE": -0.09, "ωB97M-V on a cluster": 0.51}, "agreement": "The slab's 3 methods with dispersion span 0.11 eV, or 26% of r²SCAN+rVV10's value. RPBE, without dispersion, has the opposite sign to r²SCAN+rVV10.", "zero_point_term_to_add_eV": {"r²SCAN+rVV10": -0.07}}, {"quantity": "largest rise", "definition": "Each method's own largest rise from one state to a later one, between the reactants and the products, among the states that it calculated. In r²SCAN+rVV10 it's from the adsorbed complex to the products apart.", "eV": {"r²SCAN+rVV10": 0.95, "HSE06-D3(BJ)": 0.81, "rev-vdW-DF2": 0.83, "RPBE": 1.37, "ωB97M-V on a cluster": 0.93}, "agreement": "The slab's 3 methods with dispersion span 0.14 eV, or 15% of r²SCAN+rVV10's value."}, {"quantity": "adsorption energy", "definition": "The energy of the adsorbed complex less that of the reactants apart. It's negative where the gas binds, before it reacts. Only places near the reacting sites were searched.", "eV": {"r²SCAN+rVV10": -0.78, "HSE06-D3(BJ)": -1.0, "rev-vdW-DF2": -0.74, "RPBE": 0.5, "ωB97M-V on a cluster": -0.96}, "agreement": "The slab's 3 methods with dispersion agree on the sign, and span 0.26 eV, or 33% of r²SCAN+rVV10's value. RPBE, without dispersion, has the opposite sign to r²SCAN+rVV10."}, {"quantity": "reaction energy", "definition": "The energy of the products apart less that of the reactants apart. It's negative where the step releases energy. The surface after was relaxed from this path's end, and may not be in its lowest form.", "eV": {"r²SCAN+rVV10": 0.17, "HSE06-D3(BJ)": -0.19, "rev-vdW-DF2": 0.09, "RPBE": 0.69, "ωB97M-V on a cluster": -0.03}, "agreement": "The slab's 3 methods with dispersion disagree on the sign, and span 0.36 eV, or 212% of r²SCAN+rVV10's value. RPBE, without dispersion, has the same sign as r²SCAN+rVV10."}, {"quantity": "reaction energy before anything leaves", "definition": "The energy of the path's end less that of the reactants apart.", "eV": {"r²SCAN+rVV10": -0.39, "HSE06-D3(BJ)": -0.63, "rev-vdW-DF2": -0.34, "RPBE": 1.37, "ωB97M-V on a cluster": -0.53}, "agreement": "The slab's 3 methods with dispersion agree on the sign, and span 0.29 eV, or 74% of r²SCAN+rVV10's value. RPBE, without dispersion, has the opposite sign to r²SCAN+rVV10."}, {"quantity": "desorption energy of what leaves", "definition": "The energy of the products apart less that of the path's end. It includes the surface's relaxation afterwards, and no barrier to it was searched for.", "eV": {"r²SCAN+rVV10": 0.56, "HSE06-D3(BJ)": 0.44, "rev-vdW-DF2": 0.42, "RPBE": -0.68, "ωB97M-V on a cluster": 0.51}, "agreement": "The slab's 3 methods with dispersion agree on the sign, and span 0.14 eV, or 25% of r²SCAN+rVV10's value. RPBE, without dispersion, has the opposite sign to r²SCAN+rVV10."}], "notes": ["A separate search over sites and conformers found no product of this equation alone that lies more than 0.05 eV below this path's.", "The first search's path had its top at +0.03 eV from the reactants apart in r²SCAN+rVV10, and a saddle at which none of the step's bonds was clearly changing. So the search was repeated from another seed. That gave a path whose saddles and end reach +0.03 eV, and whose last energy, with any further reactions, is +0.17 eV. It was less sound or not clearly better, so this record gives the first. The first's last energy is +0.17 eV.", "No rate is given, since the barrier or the vibrations that were calculated don't support one."], "states": {"about": "All of these are r²SCAN+rVV10's, unless a key names another method. An atom's number is its place in the cell, and a bonded neighbour is any atom within about 1.3 times the sum of the covalent radii, which at a saddle can be a mere contact. Energies count from the surface before the step, with any arriving gas far away. An imaginary wavenumber is from DFT's curvature along a direction that the optimiser's model gave, so its size is a lower limit. Stiff vibrations are the harmonic ones above 1300 cm⁻¹, of the atoms around the reacting bonds alone. Bader's charges are left out where their basins were doubtful, and on a slab with covalent bonds between like atoms, where their signs can mislead. Löwdin's are on another scale, and are too positive by the electrons that their orbitals miss, as their mean shows. A slab's gap and edges are those of the whole thin slab at its k-points, surface states and underside included, so they aren't the material's own. Those points omit Γ, so they can overstate even the slab's gap, and serve only to compare states. Where a molecule has no bound empty level, its LUMO is a state of its box. The dipole is the whole cell's, and is positive where its positive end is on top.", "in_order": [{"state": "the surface before the step", "is": "a minimum", "lengths_Å": {"Ge50–H74": 1.54}, "stiff_vibrations_per_cm": [2048, 2056], "bonded_neighbours_Å": {"Ge50": "H74 1.54, Ge42 2.45, Ge47 2.45, Ge53 2.50", "H74": "Ge50 1.54"}, "loewdin_charges_e": {"Ge50": 0.1, "H74": -0.02, "mean of all atoms": 0.03}, "gap_eV": {"r²SCAN+rVV10": 1.39, "HSE06-D3(BJ)": 1.79}, "band_edges_from_the_vacuum_eV": {"r²SCAN+rVV10": {"highest_filled": -4.93, "lowest_empty": -3.54}, "HSE06-D3(BJ)": {"highest_filled": -5.11, "lowest_empty": -3.32}}, "dipole_e_Å": -0.01}, {"state": "the arriving gas", "is": "a molecule of TiC₁₂H₂₈O₄", "lengths_Å": {"Ti81–O96": 1.8}, "stiff_vibrations_per_cm": [1306, 1348, 2973], "bonded_neighbours_Å": {"Ti81": "O85 1.80, O96 1.80, O107 1.81, O118 1.81", "O96": "C94 1.41, Ti81 1.80"}, "loewdin_charges_e": {"Ti81": 1.41, "O96": -0.54, "mean of all atoms": 0.04}, "homo_lumo_gap_eV": {"r²SCAN+rVV10": 4.69, "HSE06-D3(BJ)": 5.96}}, {"state": "the adsorbed complex", "is": "a minimum off the path, the lowest that was found with the gas whole, which may lie at another site", "energy_eV": -0.78, "lengths_Å": {"Ti81–O96": 1.8, "Ti81–H74": 3.15, "Ti81–Ge50": 4.2}, "stiff_vibrations_per_cm": [1301, 1342, 2082, 2092, 2931], "bonded_neighbours_Å": {"Ge50": "H74 1.53, Ge42 2.44, Ge47 2.45, Ge53 2.50", "H74": "Ge50 1.53", "Ti81": "O107 1.79, O85 1.80, O96 1.80, O118 1.82", "O96": "C94 1.41, Ti81 1.80"}, "loewdin_charges_e": {"Ge50": 0.09, "H74": -0.03, "Ti81": 1.4, "O96": -0.54, "mean of all atoms": 0.03}, "gap_eV": {"r²SCAN+rVV10": 1.39, "HSE06-D3(BJ)": 1.79}, "dipole_e_Å": 0.38}, {"state": "the path's start", "is": "a minimum", "energy_eV": -0.7, "lengths_Å": {"H74–O96": 2.55, "Ti81–Ge50": 4.45, "Ge50–H74": 1.54, "Ti81–O96": 1.81}}, {"state": "the saddle", "is": "a saddle", "energy_eV": 0.03, "lengths_Å": {"H74–O96": 1.04, "Ti81–Ge50": 3.71, "Ge50–H74": 2.1, "Ti81–O96": 2.0}, "angles_deg": {"Ge50–H74–O96": 162, "Ti81–O96–H74": 102, "H74–Ge50–Ti81": 38, "O96–Ti81–Ge50": 57}, "imaginary_wavenumber_per_cm": 36, "stiff_vibrations_per_cm": [1303, 1386, 2014, 2322, 3043], "bonded_neighbours_Å": {"Ge50": "Ge42 2.48, Ge47 2.50, Ge53 2.53", "H74": "O96 1.04", "Ti81": "O107 1.75, O118 1.77, O85 1.79, O96 2.00", "O96": "H74 1.04, C94 1.47, Ti81 2.00"}, "loewdin_charges_e": {"Ge50": -0.28, "H74": 0.32, "Ti81": 1.42, "O96": -0.51, "mean of all atoms": 0.03}, "gap_eV": {"r²SCAN+rVV10": 1.14, "HSE06-D3(BJ)": 1.74}, "dipole_e_Å": 1.15}, {"state": "the path's end", "is": "a minimum", "energy_eV": -0.39, "lengths_Å": {"H74–O96": 0.97, "Ti81–Ge50": 2.79, "Ge50–H74": 2.84, "Ti81–O96": 2.18}, "stiff_vibrations_per_cm": [1321, 1400, 2028, 3012, 3641], "bonded_neighbours_Å": {"Ge50": "Ge42 2.50, Ge47 2.50, Ge53 2.54, Ti81 2.79", "H74": "O96 0.97", "Ti81": "O118 1.78, O107 1.78, O85 1.83, O96 2.18, Ge50 2.79", "O96": "H74 0.97, C94 1.47, Ti81 2.18"}, "loewdin_charges_e": {"Ge50": -0.24, "H74": 0.4, "Ti81": 1.32, "O96": -0.51, "mean of all atoms": 0.03}, "gap_eV": {"r²SCAN+rVV10": 1.36, "HSE06-D3(BJ)": 1.76}, "dipole_e_Å": 0.57}, {"state": "the surface after the step", "is": "a minimum", "lengths_Å": {"Ti81–Ge50": 2.61}, "stiff_vibrations_per_cm": [2013], "bonded_neighbours_Å": {"Ge50": "Ge47 2.46, Ge42 2.46, Ge53 2.52, Ti81 2.61", "Ti81": "O118 1.78, O107 1.78, O85 1.78, Ge50 2.61"}, "loewdin_charges_e": {"Ge50": -0.23, "Ti81": 1.27, "mean of all atoms": 0.03}, "gap_eV": {"r²SCAN+rVV10": 1.37, "HSE06-D3(BJ)": 1.77}, "band_edges_from_the_vacuum_eV": {"r²SCAN+rVV10": {"highest_filled": -4.06, "lowest_empty": -2.68}, "HSE06-D3(BJ)": {"highest_filled": -4.26, "lowest_empty": -2.48}}, "dipole_e_Å": 0.61}, {"state": "the leaving gas", "is": "a molecule of C₃H₈O", "lengths_Å": {"H74–O96": 0.96}, "stiff_vibrations_per_cm": [1340, 1391, 2952, 3813], "bonded_neighbours_Å": {"H74": "O96 0.96", "O96": "H74 0.96, C94 1.43"}, "loewdin_charges_e": {"H74": 0.41, "O96": -0.56, "mean of all atoms": 0.04}, "homo_lumo_gap_eV": {"r²SCAN+rVV10": 6.31, "HSE06-D3(BJ)": 6.9}}]}, "structures": {"about": "Positions in Å of the reacting groups and the atoms that hold them, with the vacuum along +z. The slab is periodic in its plane, so two bonded atoms may be printed a cell apart. The minima and saddles are r²SCAN+rVV10's.", "the path's start": "Ge42 7.16 6.98 14.01; Ge47 9.97 9.81 14.01; Ge50 9.02 7.94 15.27; Ge53 10.79 6.19 15.25; H74 8.62 8.29 16.72; Ti81 7.56 7.98 19.47; C82 7.47 8.08 23.64; C83 7.24 7.28 22.36; C84 5.90 6.56 22.36; O85 7.31 8.17 21.26; H86 8.43 8.59 23.60; H87 6.68 8.82 23.75; H88 7.46 7.42 24.51; H89 8.05 6.54 22.26; H90 5.09 7.29 22.45; H91 5.77 6.01 21.43; H92 5.84 5.86 23.19; C93 8.72 11.88 18.92; C94 9.12 10.47 18.52; C95 10.39 10.00 19.21; O96 8.05 9.60 18.82; H97 7.79 12.17 18.43; H98 8.58 11.95 20.00; H99 9.50 12.59 18.63; H100 9.27 10.45 17.43; H101 10.65 8.99 18.88; H102 11.22 10.67 18.99; H103 10.23 9.98 20.29; C104 4.38 9.17 19.02; C105 4.71 7.84 18.35; C106 3.73 6.75 18.73; O107 6.02 7.43 18.72; H108 3.39 9.52 18.72; H109 4.40 9.05 20.10; H110 5.12 9.93 18.74; H111 4.71 7.97 17.26; H112 3.72 6.61 19.81; H113 4.01 5.80 18.26; H114 2.72 7.01 18.40; C115 7.77 4.49 19.37; C116 8.93 5.33 18.84; C117 10.27 4.82 19.32; O118 8.78 6.68 19.25; H119 7.87 3.46 19.04; H120 6.82 4.89 19.01; H121 7.78 4.50 20.46; H122 8.91 5.31 17.74; H123 10.46 3.81 18.94; H124 11.08 5.47 18.99; H125 10.29 4.78 20.42", "the saddle": "Ge42 7.23 7.04 14.05; Ge47 9.91 9.73 14.02; Ge50 8.94 8.02 15.55; Ge53 10.74 6.25 15.28; H74 8.72 9.35 17.16; Ti81 7.73 8.18 19.05; C82 8.02 9.60 22.93; C83 7.82 8.38 22.05; C84 6.64 7.53 22.49; O85 7.59 8.83 20.71; H86 8.86 10.20 22.58; H87 7.12 10.22 22.92; H88 8.22 9.30 23.96; H89 8.73 7.77 22.05; H90 5.72 8.13 22.47; H91 6.51 6.68 21.81; H92 6.79 7.16 23.50; C93 8.07 11.91 19.10; C94 9.09 11.04 18.42; C95 10.32 10.77 19.26; O96 8.46 9.76 18.08; H97 7.22 12.10 18.43; H98 7.71 11.44 20.01; H99 8.52 12.87 19.36; H100 9.38 11.47 17.45; H101 11.00 10.09 18.76; H102 10.86 11.70 19.45; H103 10.02 10.34 20.23; C104 4.38 9.34 18.93; C105 4.75 8.04 18.24; C106 3.95 6.86 18.74; O107 6.14 7.79 18.42; H108 3.34 9.59 18.74; H109 4.53 9.24 20.01; H110 5.00 10.16 18.56; H111 4.61 8.15 17.15; H112 4.10 6.73 19.82; H113 4.25 5.94 18.23; H114 2.89 7.03 18.55; C115 7.47 4.65 19.27; C116 8.70 5.35 18.73; C117 9.99 4.68 19.18; O118 8.72 6.71 19.18; H119 7.40 3.64 18.85; H120 6.57 5.20 18.98; H121 7.51 4.58 20.36; H122 8.67 5.38 17.64; H123 10.05 3.67 18.76; H124 10.85 5.24 18.84; H125 10.02 4.61 20.27", "the path's end": "Ge42 7.22 7.04 14.07; Ge47 9.92 9.74 14.04; Ge50 8.97 8.01 15.56; Ge53 10.75 6.22 15.29; H74 9.75 10.42 16.85; Ti81 8.12 8.63 18.15; C82 10.20 8.16 21.63; C83 8.82 8.36 21.02; C84 7.94 9.24 21.89; O85 8.96 8.94 19.74; H86 10.82 7.55 20.97; H87 10.70 9.13 21.76; H88 10.14 7.67 22.60; H89 8.34 7.38 20.91; H90 8.40 10.22 22.02; H91 6.96 9.37 21.43; H92 7.80 8.79 22.88; C93 8.00 12.12 18.94; C94 9.30 11.75 18.27; C95 10.46 11.65 19.24; O96 9.09 10.48 17.56; H97 7.20 12.24 18.21; H98 7.71 11.36 19.67; H99 8.14 13.07 19.47; H100 9.54 12.48 17.49; H101 11.37 11.30 18.74; H102 10.66 12.63 19.66; H103 10.22 10.95 20.04; C104 4.61 10.27 19.24; C105 5.08 9.20 18.28; C106 4.72 7.80 18.74; O107 6.48 9.31 18.09; H108 3.52 10.25 19.32; H109 5.03 10.10 20.24; H110 4.92 11.26 18.90; H111 4.62 9.38 17.30; H112 5.19 7.58 19.70; H113 5.04 7.06 18.01; H114 3.63 7.72 18.86; C115 7.02 4.84 19.26; C116 8.15 5.50 18.50; C117 9.49 5.26 19.17; O118 7.89 6.88 18.37; H119 7.17 3.76 19.29; H120 6.06 5.03 18.77; H121 6.97 5.21 20.28; H122 8.20 5.10 17.48; H123 9.76 4.21 19.11; H124 10.28 5.84 18.69; H125 9.45 5.54 20.23"}, "notes_on_the_results": {"doubts": ["In the saddle the molecule comes within 2.4 Å of its periodic image, so the values are those of a crowded layer.", "At the saddle none of the step's own bonds is clearly forming or breaking: each is either well beyond a bond's length or little changed by the unstable mode, in which H74 moves most. So it's either a very loose saddle or that of another motion on the way, such as a group's turning. Values that rest on it are this path's, and a better path may lie lower."]}, "run_times": ["search for the step's paths with the learned potential PET-MAD and D3(BJ), 2 runs (125 atoms): 9,326 to 11,309 s each on 16 vCPUs (AMD EPYC, Intel Xeon).", "first guesses at the step's saddles with the learned potential PET-MAD and D3(BJ), 2 runs (125 atoms): 768 to 782 s each on 16 vCPUs (AMD EPYC).", "searches for saddles and their ends with a learned potential, and not DFT, 6 runs (125 atoms): 10 to 272 s each on one shared H100.", "turning groups about their bonds, with no energies, 2 runs: 3 s each on 4 vCPUs (AMD EPYC).", "relaxations with a learned potential, and not DFT, 3 runs (113 to 125 atoms): 11 to 46 s each on one shared H100.", "checks of the proposed structures with the learned potential PET-MAD and D3(BJ), 3 runs (125 atoms): 74 to 415 s each on 8 vCPUs (AMD EPYC, Intel Xeon).", "r²SCAN+rVV10 relaxation in our DFT code, with the learned potential PET-MAD choosing the steps, 15 runs (80 to 125 atoms): 153 to 2,070 s each on 16 vCPUs (AMD EPYC, Intel Xeon).", "r²SCAN+rVV10 single point in our DFT code, with a search for lower electronic states, 21 runs (80 to 125 atoms): 206 to 632 s each on 16 vCPUs (AMD EPYC, AMD EPYC 9755, Intel Xeon, Intel Xeon 6975P-C).", "r²SCAN+rVV10 relaxation of a molecule in our DFT code, with the learned potential PET-MAD choosing the steps (45 atoms): 53 s on 16 vCPUs (AMD EPYC).", "r²SCAN+rVV10 single point of a molecule in our DFT code, with a search for lower electronic states (45 atoms): 74 s on 16 vCPUs (AMD EPYC).", "r²SCAN+rVV10 search for saddles and their ends in our DFT code, with the learned potential PET-MAD choosing the steps, 2 runs (125 atoms): 9,239 to 24,181 s each on 16 vCPUs (Intel Xeon).", "search for the lowest product with the learned potential PET-MAD and D3(BJ) (125 atoms): 587 s on 16 vCPUs (AMD EPYC).", "r²SCAN+rVV10 relaxation of a molecule in our DFT code, with the learned potential PET-MAD choosing the steps, 3 runs (12 atoms): 38 to 60 s each on 8 vCPUs (AMD EPYC, Intel Xeon).", "r²SCAN+rVV10 single point of a molecule in our DFT code, with a search for lower electronic states, 3 runs (12 atoms): 38 to 59 s each on 8 vCPUs (AMD EPYC, AMD EPYC 9755, Intel Xeon).", "rev-vdW-DF2 single point of a molecule in our DFT code, with a search for lower electronic states (45 atoms): 37 s on 16 vCPUs (AMD EPYC).", "RPBE single point of a molecule in our DFT code, with a search for lower electronic states (45 atoms): 30 s on 16 vCPUs (AMD EPYC).", "HSE06-D3(BJ) single point of a molecule in our DFT code, with a search for lower electronic states (45 atoms): 26 s on one H200.", "rev-vdW-DF2 single point of a molecule in our DFT code, with a search for lower electronic states (12 atoms): 31 s on 8 vCPUs (AMD EPYC).", "RPBE single point of a molecule in our DFT code, with a search for lower electronic states (12 atoms): 16 s on 8 vCPUs (AMD EPYC).", "HSE06-D3(BJ) single point of a molecule in our DFT code, with a search for lower electronic states (12 atoms): 28 s on 8 vCPUs (Intel Xeon).", "rev-vdW-DF2 single point in our DFT code, with a search for lower electronic states (80 atoms): 93 s on 16 vCPUs (AMD EPYC).", "RPBE single point in our DFT code, with a search for lower electronic states (80 atoms): 99 s on 16 vCPUs (AMD EPYC).", "HSE06-D3(BJ) single point in our DFT code, with a search for lower electronic states (80 atoms): 23 s on one H100.", "rev-vdW-DF2 single points on 4 structures in our DFT code, with a search for lower electronic states, 2 runs (125 atoms): 572 to 1,230 s each on 16 vCPUs (AMD EPYC, Intel Xeon).", "RPBE single points on 4 structures in our DFT code, with a search for lower electronic states, 2 runs (125 atoms): 1,056 to 1,595 s each on 16 vCPUs (Intel Xeon).", "HSE06-D3(BJ) single points on 4 structures in our DFT code, with a search for lower electronic states, 2 runs (125 atoms): 114 to 119 s each on one H100.", "r²SCAN+rVV10 force constants by finite differences in our DFT code, 10 runs (45 to 125 atoms): 291 to 3,408 s each on 16 vCPUs (AMD EPYC, Intel Xeon, Intel Xeon 6975P-C).", "r²SCAN+rVV10 force constants by finite differences in our DFT code (12 atoms): 209 s on 8 vCPUs (AMD EPYC 9755).", "single points of a molecule or a capped cluster in HSE06-D3(BJ), ωB97M-V, r²SCAN+rVV10, in a triple-zeta basis, in our DFT code, 3 runs (12 to 45 atoms): 10 to 111 s each on 8 vCPUs (AMD EPYC, AMD EPYC 9755).", "single points of a molecule or a capped cluster in HSE06-D3(BJ), ωB97M-V, r²SCAN+rVV10, in a triple-zeta basis, in our DFT code, 4 runs (47 to 59 atoms): 86 to 249 s each on 16 vCPUs (AMD EPYC, Intel Xeon)."]}